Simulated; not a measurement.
{"material": "amorphous Si₈₁La₁₄Al₅ oxynitride with 19% N", "nominal_atomic_percent": {"Al": 1.82, "La": 5.11, "N": 12.07, "O": 51.43, "Si": 29.57}, "how_its_cells_were_made": "The learned potential PET-MAD-S 1.6 cooled 6 melts of about 100 atoms (starting temperature 3900 to 4500 K) at 87 to 98 K/ps, with its pressure corrected to DFT's, to 45% of their starting temperature, and then to 300 K in a few ps. VASP, in r²SCAN+rVV10 without spin, then relaxed each glass's atoms and volume at 0 K. Springs kept the hot anions from pairing. So fast a quench leaves more disorder than a real glass has, and the composition may really crystallise or unmix.", "cell": "Number 2 of 6. One cell's values scatter about the glass's.", "atoms_in_the_cell": {"Al": 2, "La": 5, "N": 11, "O": 50, "Si": 28}, "structure": {"method": "A learned potential's quench, last relaxed in r²SCAN+rVV10 by our DFT code.", "cubic_cell_side_angstrom": 10.872, "positions_angstrom": {"Al": [[2.71, 10.09, 0.97], [6.53, 3.9, 7.0]], "La": [[7.95, 5.42, 9.98], [5.18, 7.91, 0.06], [2.06, 6.31, 8.75], [6.35, 5.11, 2.85], [9.67, 2.99, 2.28]], "N": [[7.41, 9.34, 0.54], [3.74, 3.41, 0.66], [9.57, 2.97, 4.87], [2.87, 1.06, 0.67], [9.85, 0.21, 5.02], [8.25, 8.18, 3.22], [0.45, 8.53, 9.45], [4.74, 9.31, 6.37], [4.74, 3.46, 6.84], [9.39, 5.57, 6.09], [8.77, 7.23, 8.33]], "O": [[1.16, 9.36, 1.07], [4.84, 6.8, 2.27], [10.8, 9.32, 3.3], [3.07, 9.48, 10.19], [0.21, 1.77, 6.82], [2.55, 8.66, 7.83], [3.85, 5.04, 4.71], [7.25, 2.77, 8.14], [10.75, 6.91, 4.2], [9.77, 7.91, 0.93], [9.37, 8.57, 5.43], [3.9, 0.84, 3.5], [3.73, 4.47, 9.06], [2.02, 2.62, 2.82], [9.42, 3.82, 10.82], [6.35, 0.16, 7.8], [5.69, 8.54, 3.92], [7.42, 6.72, 1.06], [7.16, 4.17, 5.39], [4.79, 7.66, 8.73], [0.94, 3.33, 0.67], [7.11, 3.24, 1.74], [8.05, 0.63, 9.55], [8.58, 0.95, 6.86], [10.6, 1.0, 2.5], [3.84, 9.16, 2.02], [1.51, 5.72, 5.66], [5.13, 3.01, 4.1], [0.26, 7.4, 7.04], [3.15, 7.53, 4.16], [5.65, 1.28, 0.53], [7.19, 7.15, 5.71], [5.67, 5.23, 10.76], [8.23, 1.05, 1.13], [5.68, 0.88, 5.48], [9.9, 10.33, 10.81], [9.66, 9.69, 7.58], [0.44, 4.88, 9.33], [3.63, 6.77, 6.66], [4.48, 1.98, 9.26], [1.51, 0.13, 8.55], [2.33, 2.6, 7.96], [3.2, 6.17, 10.81], [7.35, 9.77, 5.64], [7.08, 5.42, 7.7], [2.81, 2.54, 5.22], [1.52, 0.36, 4.26], [8.63, 4.94, 3.42], [6.5, 1.0, 3.0], [0.12, 2.21, 9.37]], "Si": [[4.32, 8.06, 3.13], [4.1, 3.53, 5.3], [7.16, 8.36, 4.6], [4.11, 8.22, 7.38], [9.84, 8.2, 3.91], [2.99, 6.33, 5.24], [8.18, 8.12, 1.43], [0.02, 3.6, 10.18], [10.13, 8.21, 8.13], [3.84, 3.06, 8.22], [10.87, 6.39, 5.75], [8.73, 4.4, 4.97], [9.8, 1.68, 5.86], [2.51, 1.56, 3.96], [0.01, 0.02, 3.7], [1.91, 9.52, 9.04], [6.82, 1.68, 1.56], [8.12, 6.46, 6.95], [5.87, 10.43, 6.39], [5.33, 1.37, 4.01], [2.3, 2.59, 1.22], [4.11, 4.85, 10.65], [10.77, 9.0, 0.2], [4.24, 1.85, 10.87], [8.33, 10.67, 0.05], [9.05, 10.07, 6.11], [1.05, 1.63, 8.18], [7.54, 1.19, 8.16]]}}, "density": {"method": "The volume that VASP's r²SCAN+rVV10 gave after the learned potential's quench.", "known_error": "It was 4% from the measured density (root mean square) in 45 oxide glasses and dense films.", "g_per_cm3": 3.22}, "thermal_conductivity": {"method": "Calculated by the harmonic theory of Allen and Feldman, in r²SCAN+rVV10 without spin, by our plane-wave PAW DFT code. That relaxed the cell's atoms again at its volume, to 0.003 eV/Å, and found its force constants by perturbation theory, at 500 eV and Γ. They were interpolated to 4×4×4 wavevectors, with the long-ranged forces of the Born charges. A mode's diffusivity sums its couplings to the others by the heat flux, and we gave that sum's delta function a Gaussian's standard deviation of 1.5 meV, which is four spacings of the lower half of the modes. The modes have Bose–Einstein statistics, and the structure is frozen at every temperature. Anharmonicity, the long free paths of sound waves, any electrons' heat and a film's interfaces are left out.", "known_error": "It usually reads low, and it failed its check on films. For about 55 bulk oxide glasses at room temperature, it gave a median 0.8 of the measured value, and 0.65 to 1.1 for eight in ten. About a quarter of those were measured as diffusivities, which we multiplied by our own heat capacities. For 19 oxide and nitride films the median was 0.8 too, but that range was 0.5 to 1.6, and it predicted the changes between one laboratory's films no better than assuming none. In–Zn and In–Ga–Zn oxides read 0.45 to 0.75, and no oxide of Hf or Zr could be checked. Other temperatures are nearly unchecked, and the cold values can be much lower still, as Si₃N₄'s was at 100 K.", "at_300_k_w_per_m_k": 0.825, "along_x_y_and_z_at_300_k_w_per_m_k": [0.815, 0.786, 0.875], "by_temperature_w_per_m_k": {"100 K": 0.384, "150 K": 0.551, "200 K": 0.671, "250 K": 0.759, "300 K": 0.825, "400 K": 0.916, "500 K": 0.972, "600 K": 1.01}}, "dielectric_response": {"method": "Perturbation theory in r²SCAN+rVV10 by our DFT code, on a shifted 2×2×2 mesh, with the ions' part from the harmonic modes at Γ. One soft mode can dominate that part in a cell.", "known_error": "These weren't themselves checked against measurements. In 356 oxide cells both constants were a median 2% above those of a method in VASP, whose static constant erred by about 25% against measured oxides. That one was 1.6 to 1.8 times too high for five of nine films with much La or Zr, and only 0.4 to 0.6 of the four highest measured constants, those of Nb₂O₅, SrTa₂O₆, LaLuO₃ and a bismuth borate.", "electronic_dielectric_constant": 2.84, "static_dielectric_constant": 7.55, "mean_born_charges_e": {"Al": 2.79, "La": 3.9, "N": -2.1, "O": -1.85, "Si": 3.23}}, "run_times": ["r²SCAN+rVV10 relaxation, perturbation theory with a field and Allen–Feldman sums in our DFT code (96 atoms): 415 s on 16 vCPUs (AMD EPYC)."]}